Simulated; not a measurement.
{"formula": "Sr2CaPt", "space_group": "Cmcm", "property": "Bader charges", "method": {"name": "r²SCAN+rVV10, with Bader's analysis of the density", "program": "our DFT code", "known_error": "In our tests on over 100 crystals, our DFT code's and VASP's mean charges of an element differed by 0.01 e in the median, and by about 0.3 e at most, in perchlorates, where our DFT code's match a calculation with all the electrons."}, "notes": ["A Bader charge is not an oxidation state: in a salt it's usually smaller, and in an alloy it also counts how the atoms share the space.", "Our own script averages the atoms' charges, and gives any maximum of the density on a bond between two like atoms of a non-metal or metalloid to those atoms.", "Electrons between the atoms, as in an electride, count as an atom's unless the density has a maximum there.", "The values leave out spin–orbit coupling."], "structure": {"cell": {"a": 4.176, "b": 13.648, "c": 9.868}, "sites": [["Sr", "8f", 0, 0.1468, 0.0686], ["Ca", "4c", 0, 0.4087, 0.25], ["Pt", "4c", 0, 0.7636, 0.25]], "relaxed_in": "r²SCAN+rVV10", "starting_structure": "a calculated one from the Alexandria database"}, "values": {"mean_charges_e": {"Sr": 1.05, "Ca": 0.6, "Pt": -2.69}, "mean_basin_volumes_Å3": {"Sr": 27.3, "Ca": 33.3, "Pt": 52.7}}, "ground_state": {"method": "r²SCAN+rVV10", "program": "our DFT code", "energy_above_hull_meV_per_atom": 37, "magnetic_order": "none"}, "notes_on_the_results": {"notes": ["The remaining notes are on the crystal's structure and ground state.", "Another structure of this formula, one from Alexandria in space group Pnma, lies 8 meV per atom below the crystal."]}, "run_times": {"this_property": ["Our DFT code, r²SCAN+rVV10 single point with Bader charges (8 atoms, 400 k-points): 10 s on 16 vCPUs (AMD EPYC)."]}}